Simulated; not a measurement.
{"formula": "Rb2TlTcI8", "space_group": "P2/m", "property": "orbital make-up of the electronic states", "method": {"name": "r²SCAN+rVV10, with Löwdin's projections of the states", "program": "our DFT code", "known_error": "In our tests on 61 crystals, our DFT code and VASP agreed within 0.05 eV on a centre and 1 point on a share nine times in ten, but another choice of orbitals often changes a share by 10 to 60% of itself, and typically moves a centre by 0.1 eV, or by 0.3 for an early metal's d and 0.7 for a metal's p."}, "notes": ["Our DFT code projects the states on free atoms' orbitals, made orthogonal by Löwdin's method, and our own script averages over energy, so counts and shares are approximate.", "A shell's centre is the mean energy of the middle 80% of its filled states, over all its element's atoms, and its marks are the means around their 10% and 90% points. Its count includes its share of the bonds, so a formally empty shell has one too.", "Energies are from the valence-band top, and states are counted down to −12 eV, or −17 for Rb 4p, Tl 6s, Tl 6p and I 5p. A shell may have gaps between its marks, so its centre is a mean and needn't be a level. Weight in a distant band can pull a mark far out, and the centre too.", "The shares of the highest filled and the lowest empty state are means over any states that are degenerate with them. Those within 0.3 eV can differ, since a flatter band nearby can outweigh that state.", "The rest of the states lies in shells that aren't named, such as most elements' outer s, or in no orbital, as between the atoms. Most metals' empty p shells aren't projected on, so their neighbours' counts and shares take in part of that weight.", "These states are calculated without spin–orbit coupling, which would split I 5p, Rb 4p and Tl 6p, and could mix or swap the make-up of the band edges.", "The remaining notes are on the crystal's structure and ground state.", "The ground state's band edges weren't searched for again with spin–orbit coupling, so its gap with that may be too wide. The ground state's two gaps alone don't show whether spin–orbit coupling has inverted the bands.", "Without a U, the gap in r²SCAN+rVV10 of a compound with moments on an open d shell can be several times too narrow.", "r²SCAN+rVV10 can choose the wrong magnetic order, or give one to a crystal that really has none."], "caution": "The crystal's structure or ground state is in some doubt; see the notes after the results.", "values": {"filled_shells": {"Rb 4p": {"electrons_per_atom": 6.0, "centre_eV": -10.7, "lower_mark_eV": -10.9, "upper_mark_eV": -10.6}, "Tl 6s": {"electrons_per_atom": 1.6, "centre_eV": -5.39, "lower_mark_eV": -7.2, "upper_mark_eV": -1.2}, "Tl 6p": {"electrons_per_atom": 1.4, "centre_eV": null, "lower_mark_eV": null, "upper_mark_eV": -1.6}, "Tc 4d": {"electrons_per_atom": 5.6, "centre_eV": -2.99, "lower_mark_eV": -4.0, "upper_mark_eV": -0.9}, "I 5p": {"electrons_per_atom": 5.3, "centre_eV": -2.03, "lower_mark_eV": -3.9, "upper_mark_eV": -0.8}}, "shares_within_0.3_eV_of_the_valence_band_top_percent": {"I 5p": 59, "Tc 4d": 22, "Tl 6s": 15, "Tl 6p": 2, "the rest": 2}, "shares_within_0.3_eV_of_the_conduction_band_bottom_percent": {"I 5p": 66, "Tl 6s": 27, "Tc 4d": 5, "the rest": 2}, "shares_of_the_highest_filled_state_percent": {"I 5p": 60, "Tc 4d": 25, "Tl 6s": 12, "Tl 6p": 1, "the rest": 2}, "shares_of_the_lowest_empty_state_percent": {"I 5p": 68, "Tl 6s": 30, "the rest": 2}}, "structure": {"cell": {"a": 6.51, "b": 8.902, "c": 8.774, "beta": 94.07}, "sites": [["Rb", "2i", 0, 0.241, 0], ["Tl", "1c", 0, 0, 0.5], ["Tc", "1f", 0, 0.5, 0.5], ["I", "2m", 0.3185, 0, 0.7858], ["I", "2n", 0.2631, 0.5, 0.7595], ["I", "4o", 0.2364, 0.283, 0.3789]], "relaxed_in": "r²SCAN+rVV10", "starting_structure": "a calculated one from the Alexandria database"}, "ground_state": {"method": "r²SCAN+rVV10", "program": "our DFT code", "energy_above_hull_meV_per_atom": 107, "magnetic_order": "antiferromagnetic"}, "notes_on_the_results": {"notes": ["Part of Tl 6p lies far down, among the s bands, which pull its lower mark down to −12.7 eV, and can pull its centre too, which comes out at −4.80 eV, so neither is given as a value.", "The highest energy at which Rb 4p holds most of the states is −10.51 eV, and the next band begins 4.50 eV above that.", "The remaining notes are on the crystal's structure and ground state.", "The crystal's relaxation moved far from the starting structure."]}, "run_times": {"this_property": ["Our DFT code, r²SCAN+rVV10 single point with density of states (24 atoms, 36 k-points, 252-point k-mesh for the density of states, spin-polarised): 12 min on 16 vCPUs (Intel Xeon)."]}}